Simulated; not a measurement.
{"formula": "LaAlSi", "space_group": "I-4m2", "property": "electric field gradients and quadrupole couplings", "method": {"name": "r²SCAN", "program": "dft", "known_error": "In our tests on 74 crystals, 83 quadrupole couplings of various elements lay typically 10% from the measured ones, and within 25% four times in five, though small ones can be far off."}, "notes": ["The gradients are for atoms at rest. Vzz is the tensor's principal value of largest size. A coupling is the size of eQVzz/h, for the isotope's tabulated quadrupole moment Q (Stone, IAEA, INDC(NDS)-0833, 2021). A site's number counts its element's sites in the structure's order."], "caution": "Some of these results are doubtful; see the notes after them.", "values": {"sites": {"La1": {"Vzz_1e21_V_per_m2": 1.77, "asymmetry": 0.0, "isotope": "139La", "quadrupole_coupling_size_MHz": 8.8, "highest_NQR_line_MHz": 1.89}, "La2": {"Vzz_1e21_V_per_m2": -2.95, "asymmetry": 0.0, "isotope": "139La", "quadrupole_coupling_size_MHz": 14.7, "highest_NQR_line_MHz": 3.15}, "Al": {"Vzz_1e21_V_per_m2": 0.87, "asymmetry": 0.44, "Vzz_axis": "at right angles to c", "isotope": "27Al", "quadrupole_coupling_size_MHz": 3.08, "highest_NQR_line_MHz": 0.894}, "Si": {"Vzz_1e21_V_per_m2": -2.03, "asymmetry": 0.69}}}, "structure": {"cell": {"a": 4.335, "c": 14.707}, "sites": [["La", "2a", 0, 0, 0], ["La", "2c", 0, 0.5, 0.25], ["Al", "4e", 0, 0, 0.4142], ["Si", "4f", 0, 0.5, 0.6696]], "relaxed_in": "r²SCAN", "starting_structure": "a calculated one from the Alexandria database"}, "ground_state": {"method": "r²SCAN", "program": "dft", "energy_above_hull_meV_per_atom": 34, "magnetic_order": "none"}, "notes_on_the_results": {"notes": ["By Löwdin's projections, Al's p orbital along the axis of Vzz holds 0.69 electrons, and the two across it 0.80 each on average. These counts move charge from anions to cations, so they compare only between sites with like neighbours, and to about 0.03 electron. In our tests an imbalance of under 0.2 electron followed the gradient poorly.", "At La1, La2 and Si, a coarser mesh of k-points may change the gradient by up to a quarter, or by 0.04 × 10²¹ V/m² where it is small.", "The remaining notes are on the crystal's structure and ground state.", "The crystal lies 34 meV per atom above another structure of this formula, one from the Materials Project in space group I4_1md."]}, "run_times": {"this_property": ["r²SCAN single point with electric field gradients (6 atoms, 3,087 k-points): 15 s on 16 vCPUs (Intel Xeon).", "r²SCAN single point with electric field gradients (6 atoms, 1,728 k-points): 33 s on 4 vCPUs (Intel Xeon).", "r²SCAN single point (6 atoms, 800 k-points): 27 s on 4 vCPUs (Intel Xeon).", "Together these used 8.0 vCPU-minutes."]}}